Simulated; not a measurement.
{"formula": "CaCu2S2", "space_group": "P-3m1", "property": "point defect", "of": {"defect": "Cu vacancy"}, "method": {"name": "HSE06 supercell at one k-point, with the atoms held where r²SCAN left them after a search in PBEsol, and corrected for its size", "program": "VASP 6.6.1, with our DFT code for the band gap and the permittivities, and pydefect 0.10.1 for the correction", "known_error": "This sort of defect wasn't checked systematically, but donors' levels deeper than 0.1 eV were 0.3 eV from measured ones on average, and anion vacancies' 0.5 eV."}, "notes": ["Charges from +1 to −1 were calculated, in a supercell of 60 atoms whose images lie 10.1 Å apart. There, at one mean-value k-point, away from Γ, VASP relaxed seven defect structures with PBEsol, and then, with r²SCAN, the best at each charge that the defect held. A relaxation stops, often at its first step in the second functional, once it is predicted to gain under 4 meV more in the first or 8 meV in the second, and that gain is counted. One that runs out of steps may have up to 50 meV left. The size correction (after Kumagai and Oba) uses a static permittivity of 12.3 to 13.0 by axis.", "The remaining notes are on the crystal's structure and ground state.", "r²SCAN puts Cu's and Ag's filled d levels too high, so such a compound's gap is typically 0.6 to 1.1 eV too narrow, and can close."], "caution": "Some of these results are doubtful; see the notes after them.", "values": {"host_band_gap_eV": 2.42, "stable_charges": [0, -1], "transition_levels": [{"charges": "0/-1", "above_valence_band_eV": 0.07, "below_conduction_band_eV": 2.35, "kind": "shallow acceptor"}]}, "structure": {"cell": {"a": 3.894, "c": 6.506}, "sites": [["Ca", "1a", 0, 0, 0], ["Cu", "2d", "1/3", "2/3", 0.3744], ["S", "2d", "1/3", "2/3", 0.7412]], "relaxed_in": "r²SCAN", "starting_structure": "a measured one from the Crystallography Open Database"}, "ground_state": {"method": "r²SCAN", "program": "our DFT code", "energy_above_hull_meV_per_atom": 17, "magnetic_order": "none"}, "notes_on_the_results": {"notes": ["VASP then ran HSE06 on two of the defect's structures and on the perfect cell, with the atoms held. Those are the states that were stable in r²SCAN or might become so, and the hybrid hasn't tested any other charge. The valence-band top is the perfect cell's highest level, moved by r²SCAN's step from its k-point to the true top, and the gap of 2.4 eV is HSE06's by our DFT code.", "As the Fermi level rises through the gap, the defect's charge goes from 0 to −1. (0/−1) is shallow: no deeper state of its hole was found, and a hydrogen-like model with a calculated band mass of 0.75 free-electron masses binds it by roughly 0.065 eV. No positive state was found to be stable in the gap.", "Counting from the valence-band top, the study from r²SCAN's energies, in the same gap, has (0/−1) shallow, about 0.065 eV from the valence-band top by a hydrogen-like model.", "At a charge of −1, its 4 nearest S (at first 2.37 Å away) move about 0.05 Å outwards, and its 3 nearest Cu (at first 2.78 Å away) move about 0.1 Å inwards.", "In HSE06 some of the charge is in a band at a charge of 0, so that state is left out.", "These further numbers aren't settled. A state at a charge of 0 isn't counted, since some of the charge is in a band. If it is counted, then by HSE06's own states, at 0 and −1, (0/−1) lies 0.06 eV above the valence-band top. The energy of so spread a hole depends on the cell. At its one k-point, the perfect crystal's highest filled level lies 0.14 eV below the valence-band top, and the hole gains up to 0.13 eV by exchange with itself.", "A shallow level's depth isn't the hybrid's own, since the model takes its mass and permittivity from the study in r²SCAN. HSE06 often makes so wide a gap too narrow, by a few tenths of an eV or, in the widest, by over 2 eV, so levels may lie further from one edge or both than is given, and one just inside the true gap may be missed.", "The remaining notes are on the crystal's structure and ground state.", "Only estimates put some other structures of this formula higher, so one may still be lower. They rest partly on a stored DFT result in our DFT code's r²SCAN+rVV10, shifted by a fit to the scale of our DFT code's r²SCAN, and partly on a structure that a learned potential relaxed, and DFT didn't."]}, "run_times": {"this_property": ["Our DFT code, r²SCAN single point (5 atoms, 144 k-points): 5 s on 4 vCPUs (AMD EPYC).", "Our DFT code, HSE06 single point with band energies (5 atoms, 144 k-points, bands at 2 k-points): 21 s on 16 vCPUs (AMD EPYC).", "Our DFT code, r²SCAN single point with band energies (5 atoms, 243 k-points, bands at 4 k-points): 5 s on 4 vCPUs (AMD EPYC).", "Our DFT code, r²SCAN DFPT Γ-point phonons, permittivity and Born charges with their ground state (5 atoms, 196 k-points, further k-points of its own for the field's response): 46 s on 4 vCPUs (AMD EPYC).", "pydefect, finite-size charge corrections, 7 runs: 2 to 3 s each on 4 vCPUs, summing to 17 s.", "Its runs, timed or not, include those on the perfect crystal, and the semilocal search for the defect's structures."]}}